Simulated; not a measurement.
{"formula": "Ni3S2", "space_group": "P-42_1m", "property": "a calculation that gave no result", "of": {"calculation": "the spins' linear response", "settings": {"transition": "Curie", "functional": "r2SCAN"}}, "method": {"name": "the spins' linear response, for the crystal as relaxed in r²SCAN", "program": "dft"}, "caution": "The crystal's structure or ground state is in some doubt; see the notes after the results.", "structure": {"cell": {"a": 5.998, "c": 3.707}, "sites": [["Ni", "2a", 0, 0, 0], ["Ni", "4e", 0.1445, 0.6445, 0.2509], ["S", "4e", 0.2837, 0.7837, 0.753]], "relaxed_in": "r²SCAN", "starting_structure": "a calculated one from the Open Quantum Materials Database"}, "ground_state": {"method": "r²SCAN", "program": "dft", "energy_above_hull_meV_per_atom": 40, "magnetic_order": "ferromagnetic", "kind_of_order_is_decided_in_this_method": false}, "notes_on_the_results": {"notes": ["The calculation in r²SCAN gave no ordering temperature. The response couldn't be completed, as happens where a moment dies on the finer mesh or the state is unstable, so there are no values.", "The remaining notes are on the crystal's structure and ground state.", "The crystal lies 40 meV per atom above another structure of this formula, a measured one (COD 9000564) in space group R32.", "The magnetic order is undecided, since the lowest states are too close to rank with confidence. DFT often gives a metal weak moments that the real one lacks, so this one's may not be real."]}, "run_times": {"this_calculation": ["r²SCAN single point with exchange couplings, stopped by an error (10 atoms, 686 k-points, spin-polarised): 2.8 min on 16 vCPUs (Intel Xeon)."]}}